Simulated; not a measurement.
{"formula": "CaCo2Sn2", "space_group": "C2/m", "property": "magnetic ground state among collinear orders", "method": {"name": "r²SCAN", "program": "dft", "known_error": "On metals of V to Ni other than oxides and halides in our tests, it told rightly whether a magnet has a net moment or is an antiferromagnet in 82 of 96, made strong magnets' net moments 14% too large on average, and gave moments to 13 of 22 that have no magnetic order. Its competing phases and elements may have used any of our builds. Put on one zero, their energies agreed within 0.13 meV per atom in nine of ten, but about one magnetic run in fifty ended in another state."}, "notes": ["The moments are spins alone, and a site's is that within a sphere whose radius is about 0.4 of its atom's shortest bond.", "A label such as Co1 counts that element's sites, in the structure's order.", "The values with spin–orbit coupling rest on a further run, with no atom moved and the spins started along c. All the others leave it out.", "r²SCAN puts the magnetic metals Cr, Fe and Co too low in energy beside many of their compounds, so one that has been made can seem unstable, most of all where that element is among its competing phases.", "Plain r²SCAN's moments in the antiferromagnetic metals that we tested were about right where the measured ones are large, but 1 to 2 μB too high where those are about 2 μB or less. Plain r²SCAN also gives moments, small or large, to many metals that have no magnetic order."], "caution": "Some of these results are doubtful; see the notes after them.", "structure": {"cell": {"a": 6.305, "b": 6.246, "c": 10.419, "beta": 92.25}, "sites": [["Ca", "4i", 0.2474, 0, 0.2431], ["Co", "4g", 0, 0.2246, 0], ["Co", "4i", 0.2625, 0, 0.6299], ["Sn", "4h", 0, 0.2483, 0.5], ["Sn", "4i", 0.2626, 0, 0.8749]], "relaxed_in": "r²SCAN", "starting_structure": "a calculated one from the Alexandria database"}, "values": {"magnetic_order": "antiferromagnetic", "kind_of_order_is_decided_in_this_method": true, "net_moment_μB_per_formula_unit": 0.0, "site_moments_μB": {"Co1": [1.62, -1.62], "Co2": [1.38, -1.38]}, "with_spin_orbit": {"sizes_of_spin_moments_μB": {"Co": {"from": 1.39, "to": 1.62}}}, "without_it_on_the_same_k_points": {"sizes_of_spin_moments_μB": {"Co": {"from": 1.39, "to": 1.62}}}, "list_of_orders": [{"order": "the ground state's order (spins opposed in half of the Co1–Co1 pairs at 3.11 Å, half of the Co2–Co2 pairs at 4.07 Å, all of the Co1–Co1 pairs at 4.40 Å and half of the Co1–Co2 pairs at 4.42 Å)", "energy_meV_per_magnetic_atom": -85}, {"order": "spins opposed in all of the Co1–Co1 pairs at 3.11 Å, none of the Co2–Co2 pairs at 4.07 Å, none of the Co1–Co1 pairs at 4.40 Å and half of the Co1–Co2 pairs at 4.42 Å (0.7 to 1.6 μB on Co)", "energy_meV_per_magnetic_atom": -39}, {"order": "spins opposed in half of the Co1–Co1 pairs at 3.11 Å, half of the Co2–Co2 pairs at 4.07 Å, half of the Co1–Co1 pairs at 4.40 Å and 3/4 of the Co1–Co2 pairs at 4.42 Å", "energy_meV_per_magnetic_atom": -38}, {"order": "spins opposed in none of the Co1–Co1 pairs at 3.11 Å, none of the Co2–Co2 pairs at 4.07 Å, none of the Co1–Co1 pairs at 4.40 Å and all of the Co1–Co2 pairs at 4.42 Å (0.6 to 1.6 μB on Co)", "energy_meV_per_magnetic_atom": 0}]}, "ground_state": {"method": "r²SCAN", "program": "dft", "energy_above_hull_meV_per_atom": 219}, "notes_on_the_results": {"notes": ["By their coarse meshes of k-points, the list's energies can be several meV off.", "The crystal's relaxation began in space group P4/nmm with 10 atoms in the primitive cell, and didn't keep that symmetry.", "Another structure of this formula, one built by analogy with a form of CaCo₂Ge₂, in space group I4/mmm, lies 31 meV per atom below the crystal.", "Spins are parallel out to 2.81 Å, and opposed in all of the Co1–Co1 pairs at 3.17 Å and in none at 3.44 Å. The spins form alternating (1 0 −2) layers, 2.0 Å apart. In the usual tetragonal axes of the undistorted crystal, they are (114) layers.", "This is the lowest state found from 13 collinear starts. The list's distances and energies, per Co, are from rougher runs with fewer k-points, on the structure to which parallel spins first relaxed. With the two compared states relaxed and with the full k-points, this state lies 71 meV per Co below the state that parallel spins led to. Some spins of a parallel start turned over by themselves, so there is no relaxed parallel state to compare with. The list leaves out further states, from −34 up.", "The state that parallel spins led to gains 30 meV per Co by a distortion that changes the crystal's symmetry, to which an opposed order led, and the comparison allows for that."]}}